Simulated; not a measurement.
{"formula": "BaPd2F6", "space_group": "I4/mmm", "property": "a calculation that gave no result", "of": {"calculation": "a fit to the energies of spin orders", "settings": {"transition": "Néel"}}, "method": {"name": "a fit to the energies of spin orders, for the crystal as relaxed in r²SCAN", "program": "The DFT code for the ground state"}, "notes": ["The remaining notes are on the crystal's structure and ground state.", "r²SCAN can choose the wrong magnetic order, or give one to a crystal that really has none."], "caution": "The crystal's structure or ground state is in some doubt; see the notes after the results.", "structure": {"cell": {"a": 4.531, "c": 13.973}, "sites": [["Ba", "2a", 0, 0, 0], ["Pd", "4d", 0, 0.5, 0.25], ["F", "4e", 0, 0, 0.2457], ["F", "8g", 0, 0.5, 0.1035]], "relaxed_in": "r²SCAN", "starting_structure": "a calculated one from the Alexandria database"}, "ground_state": {"method": "r²SCAN", "program": "dft", "energy_above_hull_meV_per_atom": 72, "magnetic_order": "antiferromagnetic"}, "notes_on_the_results": {"notes": ["The calculation in r²SCAN gave no ordering temperature. The couplings were to be fitted to the energies of collinear orders. 11 runs were made, in cells of up to 18 atoms, of which 5 are left out, for moments that changed their sizes or directions. The k-meshes have 80 to 147 points. That leaves too few to fix the couplings, so there are no values. Spins that turn over or change size with their order don't follow a Heisenberg model.", "The remaining notes are on the crystal's structure and ground state.", "Without a U, the gap in r²SCAN of a compound with moments on an open d shell can be several times too narrow."]}, "run_times": {"this_calculation": ["r²SCAN single point, 8 runs (18 atoms, spin-polarised): from 12 s (96 k-points) to 59 s (80 k-points) on 16 vCPUs, summing to 3.5 min.", "r²SCAN single point, 8 runs (spin-polarised): from 16 s (9 atoms, 147 k-points) to 42 s (18 atoms, 100 k-points) on 4 vCPUs (Intel Xeon), summing to 3.7 min.", "Together these used 71 vCPU-minutes."]}}